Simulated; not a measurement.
{"material": "4 layers of GaSe, stacked as AbbA BccB CbbC BaaB", "series": ["4 layers of GaSe: the stacking changes"], "method": "Plane-wave PAW DFT in VASP, with static nuclei and a dipole correction, for a free-standing stack. It's relaxed in r²SCAN+rVV10 at 480 eV and 12×12 k-points, and again in each of rev-vdW-DF2, optB86b-vdW and LDA, on that method's own lattice. The lattice is the lone layer's. HSE06-D3(BJ) gives single points on the r²SCAN+rVV10 structures, at 350 eV and 6×6 k-points. Levels are generalised Kohn–Sham ones, on the mesh and the lines of symmetry, or for HSE06 on its mesh and at the main method's edges and valleys. Spin–orbit coupling is left out unless it's named, and starts with spin were tried in r²SCAN+rVV10. Each layer's type of structure is assumed, and it may never have been made in that form. The stacking is chosen, and keeps its threefold symmetry. It needn't be the lowest. The FFT grids are set by hand, so that compared runs share them, and VASP warns wherever one is under its accurate size.", "definitions": "A stacking's letters are its planes' sites from the bottom, with capitals for the anions and a space between layers. Two layers are parallel if the sites run the same way from the first plane of each to its second. The binding energy is against the layers alone on the same lattice, per area of one interface, and a spacing is between the facing planes of atoms. The potential's step is the electrostatic potential in the vacuum above less that below, and so is positive where the dipole points up. An electron's vacuum level is that much higher below than above. The polarisation is the dipole per area, which is ε₀ times the step. The moved electrons are those that cross the middle of a gap as the layers are put together.", "known_errors": ["Against measurements, r²SCAN+rVV10's mean absolute error, as a share of their mean, is 16% for the steps of BN's and four dichalcogenides' parallel stacks of 2 to 6 layers (chiefly Wang et al., arXiv:2108.07659, and Cao et al., arXiv:2407.20303; 14 values, mostly too low; 18% in changes between like cases, with 13 of 16 the right way; mark met); 0.3% for hexagonal layers' lattice constants, against their bulk crystals' (11 values, mostly too high; 2.2% in changes between like cases, with 53 of 53 the right way; mark met); 1.6% for the distances between layers' middles, against their bulk crystals' (13 values, mostly too high; 3.4% in changes between like cases, with 67 of 67 the right way; mark met). The marks are our own, and were set beforehand.", "r²SCAN+rVV10's steps are 10% off measured ones in bilayers and 20% in thicker stacks, for BN and dichalcogenides. It puts MoS₂'s above those of WS₂, MoSe₂ and WSe₂, where the one study of all four puts it lowest.", "The LDA has no long-range dispersion. Its binding energies in an early sample of bilayers differ from r²SCAN+rVV10's by 34% (144 cases, mostly below, and 50% at worst).", "Band edges and gaps weren't checked against measurements. These methods' gaps, HSE06's included, are usually under a free layer's quasiparticle gap."], "layers": [{"layer": "GaSe", "structure": "of GaSe's type", "r²SCAN+rVV10": {"own_lattice_constant_A": 3.751, "strain_percent": 0.0, "size_of_its_own_step_V": 0.0}}], "each_layer_against_the_one_below": ["parallel", "antiparallel", "parallel"], "lattice_constant_A": {"r²SCAN+rVV10": 3.751, "rev-vdW-DF2": 3.783, "optB86b-vdW": 3.773, "LDA": 3.706}, "binding_energy_meV_per_A2": {"r²SCAN+rVV10": 15.02, "LDA": 8.85}, "spacings_from_the_bottom_A": {"r²SCAN+rVV10": [3.309, 3.33, 3.309], "rev-vdW-DF2": [3.205, 3.242, 3.204], "optB86b-vdW": [3.207, 3.242, 3.206], "LDA": [3.096, 3.145, 3.097]}, "potential's_step_mV": {"r²SCAN+rVV10": -34.8, "rev-vdW-DF2": -48.6, "optB86b-vdW": -47.6, "LDA": -60.7, "HSE06-D3(BJ)": -30.5}, "methods_agree_on_its_sign": "yes", "polarisation_pC_per_m": {"r²SCAN+rVV10": -0.308, "rev-vdW-DF2": -0.43, "optB86b-vdW": -0.421, "LDA": -0.537, "HSE06-D3(BJ)": -0.27}, "rise_of_the_mean_potential_at_the_atoms_from_each_layer_to_the_next_mV": {"r²SCAN+rVV10": [-10.9, 0.8, -25.4], "rev-vdW-DF2": [-13.0, 1.5, -37.7], "rev-vdW-DF2 with spin–orbit coupling": [-13.0, 1.6, -37.8], "optB86b-vdW": [-13.3, 1.2, -35.9], "LDA": [-22.2, 2.1, -42.0], "HSE06": [-7.6, 0.4, -23.6]}, "electrons_moved_up_across_each_gap_1e12_per_cm2": {"r²SCAN+rVV10": [0.6, -0.04, 0.71]}, "gap_eV": {"r²SCAN+rVV10": 1.719, "rev-vdW-DF2": 1.029, "rev-vdW-DF2 with spin–orbit coupling": 1.01, "optB86b-vdW": 1.118, "LDA": 1.205, "HSE06": 2.132}, "valence_and_conduction_edges_against_the_vacuum_above_eV": {"r²SCAN+rVV10": [-5.517, -3.797], "rev-vdW-DF2": [-5.456, -4.427], "rev-vdW-DF2 with spin–orbit coupling": [-5.433, -4.422], "optB86b-vdW": [-5.425, -4.308], "LDA": [-5.369, -4.164], "HSE06": [-5.75, -3.618]}, "their_places": {"r²SCAN+rVV10": ["0.07 of the way from Γ to K, with 14%, 35%, 36% and 15% on the layers from the bottom", "Γ, with 21%, 32%, 30% and 17% on the layers from the bottom"], "rev-vdW-DF2 with spin–orbit coupling": ["0.11 of the way from Γ to K, with 14%, 34%, 36% and 17% on the layers from the bottom", "Γ, with 23%, 30%, 28% and 20% on the layers from the bottom"], "HSE06": ["0.08 of the way from Γ to M, with 13%, 35%, 37% and 15% on the layers from the bottom", "Γ, with 21%, 32%, 30% and 17% on the layers from the bottom"]}, "r²SCAN+rVV10_structure": {"cell_A": [[3.2484, -1.8754, 0.0], [3.2484, 1.8754, 0.0], [0.0, 0.0, 43.0]], "fractional_positions": {"Se": "0.0000 0.0000 0.1630; 0.0000 0.0000 0.2737; 0.3333 0.3333 0.3506; 0.3333 0.3333 0.4613; 0.6667 0.6667 0.5387; 0.6667 0.6667 0.6494; 0.3333 0.3333 0.7263; 0.3333 0.3333 0.8370", "Ga": "0.3333 0.3333 0.1901; 0.3333 0.3333 0.2466; 0.6667 0.6667 0.3777; 0.6667 0.6667 0.4342; 0.3333 0.3333 0.5658; 0.3333 0.3333 0.6223; 0.0000 0.0000 0.7534; 0.0000 0.0000 0.8099"}}, "run_times": ["r²SCAN+rVV10 relaxation in VASP, 2 runs (4 atoms): 342 to 407 s each on 8 vCPUs (AMD EPYC).", "r²SCAN+rVV10 relaxation in VASP, 2 runs (16 atoms): 826 to 1,999 s each on 32 vCPUs (AMD EPYC).", "r²SCAN+rVV10 relaxation in VASP (4 atoms): 218 s on 16 vCPUs (AMD EPYC).", "r²SCAN+rVV10 single point and bands in VASP (16 atoms): 937 s on 32 vCPUs (AMD EPYC).", "rev-vdW-DF2 relaxation in VASP, 2 runs (4 atoms): 113 to 240 s each on 8 vCPUs (Intel Xeon).", "rev-vdW-DF2 relaxation in VASP (16 atoms): 2,260 s on 16 vCPUs (Intel Xeon).", "rev-vdW-DF2 single point and bands in VASP (16 atoms): 431 s on 32 vCPUs (AMD EPYC).", "rev-vdW-DF2 single point and bands with spin–orbit coupling in VASP (16 atoms): 1,788 s on 32 vCPUs (AMD EPYC).", "optB86b-vdW relaxation in VASP, 2 runs (4 atoms): 100 to 213 s each on 8 vCPUs (AMD EPYC, Intel Xeon).", "optB86b-vdW relaxation in VASP (16 atoms): 894 s on 16 vCPUs (AMD EPYC).", "optB86b-vdW single point and bands in VASP (16 atoms): 310 s on 32 vCPUs (AMD EPYC).", "LDA relaxation in VASP, 2 runs (4 atoms): 64 to 106 s each on 8 vCPUs (AMD EPYC, Intel Xeon).", "LDA relaxation in VASP (16 atoms): 499 s on 16 vCPUs (AMD EPYC).", "LDA single point and bands in VASP (16 atoms): 309 s on 32 vCPUs (AMD EPYC).", "r²SCAN+rVV10 single points with spin in VASP (16 atoms): 1,239 s on 32 vCPUs (AMD EPYC).", "r²SCAN+rVV10 single points of the layers, together and alone, in VASP (16 atoms): 953 s on 32 vCPUs (Intel Xeon).", "HSE06-D3(BJ) single point in VASP (16 atoms): 2,323 s on 32 vCPUs (AMD EPYC)."]}